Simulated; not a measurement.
{"formula": "Cu2MgSiSe4", "space_group": "Pmn2_1", "property": "point defect", "of": {"defect": "N on Se's site", "site": ["Se", "2a", 0, 0.6967, 0.344]}, "method": {"name": "DD-RSH-CAM supercell at one k-point, with the atoms relaxed from where r²SCAN left them after a search in PBEsol, and corrected for its size, with r²SCAN's changes of energy in a larger supercell of 160 atoms", "program": "VASP 6.6.1, with our DFT code for the band gap and the permittivities, and pydefect 0.10.1 for the correction", "known_error": "Four deep acceptors' levels were 0.4 to 1.2 eV deeper than measured; those tests had no larger supercell and no relaxation in the hybrid."}, "notes": ["Only the nearest neighbours are listed, so longer bonds may be left out. An element's sites are numbered in the order in which the structure lists them.", "The remaining notes are on the crystal's structure and ground state.", "r²SCAN puts Cu's and Ag's filled d levels too high, so such a compound's gap is typically 0.6 to 1.1 eV too narrow, and can close."], "values": {"host_band_gap_eV": 2.91, "stable_charges": [0, -1], "further_charges_may_be_stable": true, "transition_levels": [{"charges": "0/-1", "above_valence_band_eV": 1.24, "below_conduction_band_eV": 1.68}], "capture_of_a_carrier": {"charge_before": 0, "captures": "electron", "zero_phonon_line_eV": 1.68, "relaxation_energy_eV": 0.26, "mean_phonon_energy_meV": 60, "huang_rhys_factor": null, "classical_barrier_to_nonradiative_capture_eV": 1.94, "emission_peak_if_radiative_eV": 1.42, "emission_width_at_300_K_eV": 0.32}}, "structure": {"cell": {"a": 7.955, "b": 6.782, "c": 6.514}, "sites": [["Cu", "4b", 0.2474, 0.177, 0], ["Mg", "2a", 0, 0.3461, 0.4889], ["Si", "2a", 0, 0.6764, 0.9913], ["Se", "2a", 0, 0.3533, 0.8868], ["Se", "2a", 0, 0.6967, 0.344], ["Se", "4b", 0.2315, 0.8409, 0.8678]], "relaxed_in": "r²SCAN", "starting_structure": "a measured one from the Crystallography Open Database"}, "ground_state": {"method": "r²SCAN", "program": "our DFT code", "energy_above_hull_meV_per_atom": 14, "magnetic_order": "none"}, "notes_on_the_results": {"notes": ["Charges from +1 to −1 were calculated, in a supercell of 64 atoms whose images lie 12.3 Å apart. There, at one mean-value k-point, away from Γ, VASP relaxed 61 defect structures with PBEsol, and then, with r²SCAN, the best at each charge that the defect held. A relaxation stops, often at its first step in the second functional, once it is predicted to gain under 4 meV more in the first or 8 meV in the second, and that gain is counted. One that runs out of steps may have up to 50 meV left. The size correction (after Kumagai and Oba) uses a static permittivity of 8.8 to 9.3 by axis. Each of three sites of Se had its own search through the charges. The numbers here are for the site Se2, on which the defect costs least in r²SCAN, to within 0.05 eV, at a charge of 0.", "VASP then relaxed the perfect cell and three of the defect's structures in DD-RSH-CAM, on the same lattice. The perfect cell's atoms moved by up to 0.05 Å, which gained 0.41 eV, and the defect's structures were given the same moves beforehand. The valence-band top is the perfect cell's highest level, moved by r²SCAN's step from its k-point to the true top. The gap of 2.91 eV is DD-RSH-CAM's by our DFT code on r²SCAN's structure, plus the 0.15 eV by which relaxing widened it at the cell's k-point. DD-RSH-CAM's share of exact exchange falls from 100% at short range to 14% at long range, which is the inverse of the crystal's electronic permittivity, and is half way between at 0.4 Å. In our tests DD-RSH-CAM gives Cu₂O its measured gap, but makes those of CuCl, CuBr and CuI 0.5 to 0.8 eV too wide.", "With r²SCAN, VASP also relaxed the states that are stable or nearly so in a larger supercell, of 160 atoms whose images lie 15.9 Å apart, and corrected them likewise. That changed their energies by −0.01 eV at 0 and −0.01 eV at −1. DD-RSH-CAM wasn't run in that cell, and its energies at those charges are given the same changes.", "As the Fermi level rises through the gap, the defect's charge goes from 0 to −1. (0/−1) lies 1.24 eV above the valence-band top and 1.68 eV below the conduction-band bottom. No positive state was found to be stable in the gap (but no starting structure put a second hole into the first one's distortion).", "Counting from the valence-band top, the study from r²SCAN's energies, in HSE06's gap of 2.1 eV, has (0/−1) at 0.46 eV. That puts (0/−1) 1.64 eV below HSE06's conduction-band bottom. That study's energy at a charge of 0 isn't plain r²SCAN's, whose self-interaction tends to spread a carrier. The trapped hole's energy is taken from its orbital, as calculated in the same structure without that carrier.", "At a charge of −1, it has 1 Si at 1.66 Å, 1 Mg at 1.99 Å and 2 Cu at 2.01 Å, where Se had 1 Si at 2.27 Å, 2 Cu at 2.43 Å and 1 Mg at 2.53 Å, and lies 0.3 Å off the site. At a charge of 0, with one unpaired electron and 87% of the atoms' spin on one Cu, it has 1 Si at 1.70 Å, 2 Cu at 1.92 to 2.03 Å and 1 Mg at 2.06 Å, where Se had 1 Si at 2.27 Å, 2 Cu at 2.43 Å and 1 Mg at 2.53 Å, and lies 0.3 Å off the site.", "The defect's own relaxation in DD-RSH-CAM gained 0.15 eV at +1, 0.16 eV at 0 and 0.04 eV at −1. With self-interaction taken out, the study in r²SCAN traps a hole 0.46 eV from the valence-band top, at a charge of 0. Methods can differ by half an eV or more on such a carrier, even on one structure.", "At a charge of 0 the defect can capture an electron from the conduction-band bottom, which frees 1.68 eV. The atoms then move, by 2.5 amu^½ Å in mass-weighted distance, and give 0.26 eV to phonons, so the emission peaks at 1.42 eV. Of that relaxation, 0.06 eV is the correction for the cell's size, mostly for the ions' polarisation beyond it. The motion and its forces are only those within the cell. By the forces that set off that motion, the phonons' mean energy is 60 meV, and so the Huang–Rhys factor is 4.3. That makes the band 0.29 eV wide at half its height in the cold, and 0.32 eV at 300 K. The two states' parabolas cross 1.9 eV up, which is the classical barrier to capture without light. Any error in DD-RSH-CAM's gap passes into these energies. Stiff modes rule the phonons' mean energy, and far softer ones the atoms' motion, so that Huang–Rhys factor can't be trusted. This hybrid's light wasn't checked against measurement.", "The levels on the other sites are only for information, and are from r²SCAN's energies in the first supercell, counted from HSE06's valence-band top. On Se1 it costs 0.05 eV more in mid-gap, and has (0/−1) at 0.48 eV. On Se3 it costs 0.12 eV more in mid-gap, and has (0/−1) shallow, about 0.11 eV from the valence-band top by a hydrogen-like model."]}, "run_times": {"this_property": ["Our DFT code, r²SCAN DFPT permittivity and Born charges with their ground state (16 atoms, 72 k-points, further k-points of its own for the field's response): 7 s on one H100 GPU.", "Our DFT code, RPA@r²SCAN dielectric matrix at one q-point with its ground state (16 atoms, 2 k-points, 1,466 empty bands, 150 eV screening cutoff): 36 s on 16 vCPUs (AMD EPYC).", "Our DFT code, DD-RSH-CAM single point (16 atoms, 54 k-points): 2.6 min on 16 vCPUs (AMD EPYC).", "Our DFT code, DD-RSH-CAM's screened stand-in single point with band energies (16 atoms, 54 k-points, bands at 5 k-points): 4.6 min on 16 vCPUs (AMD EPYC).", "Our DFT code, r²SCAN single point (16 atoms, 36 k-points): 23 s on 4 vCPUs (AMD EPYC).", "Our DFT code, HSE06 single point with band energies (16 atoms, 54 k-points, bands at 5 k-points): 5.0 min on 16 vCPUs (AMD EPYC).", "Our DFT code, r²SCAN single point with band energies (16 atoms, 54 k-points, bands at 4 k-points): 20 s on 4 vCPUs (AMD EPYC).", "Our DFT code, r²SCAN DFPT Γ-point phonons, permittivity and Born charges with their ground state (16 atoms, 72 k-points, further k-points of its own for the field's response): 10 min on 4 vCPUs (Intel Xeon 6975P-C).", "pydefect, finite-size charge corrections, 73 runs: 2 to 5 s each on 4 vCPUs, summing to 3.2 min.", "Its runs, timed or not, include those on the perfect crystal, and the semilocal search for the defect's structures."]}}